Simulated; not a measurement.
{"formula": "Ba2ZnWO6", "space_group": "Fm-3m", "property": "surface energy and band edges", "of": {"face": "(1 1 0)", "termination": "2 O, with Ba2ZnWO2 at 1.36 Å beneath it as cut"}, "method": {"name": "r²SCAN on a slab, with HSE06 for the band edges that are marked so", "program": "dft", "known_error": "In our tests on ten faces, ionisation energies were on average 0.4 eV off in HSE06 and 0.8 in r²SCAN, and up to 1.1 and 1.7 too low (MgO), and seven faces' affinities 0.3 and 0.4 eV off on average, and up to 0.9 and 1.2; the surface energy is untested."}, "notes": ["The band edges are the crystal's own, and leave out the face's states in the gap.", "The cut parts a slightly buckled plane of atoms, and a face that ends in the whole plane can have very different values.", "The cut breaks 25.7 Ba–O (2.87 Å) and 8.6 Zn–O (2.14 Å) bonds per nm², for the two new faces together.", "The slab is bare and stoichiometric. A learned potential (PET-OMat) chose its cut and starting positions, from which r²SCAN relaxed it, with its middle held. A reconstruction may have been missed.", "The values leave out spin–orbit coupling.", "The remaining notes are on the crystal's structure and ground state.", "In a wide-gap oxide of Ti, V, Nb, Ta, Mo or W, the gap in r²SCAN is typically 0 to 15% below the measured edge of absorption, by our tests."], "structure": {"cell": {"a": 8.126}, "sites": [["Ba", "8c", 0.25, 0.25, 0.25], ["Zn", "4a", 0, 0, 0], ["W", "4b", 0.5, 0.5, 0.5], ["O", "24e", 0.2627, 0, 0]], "relaxed_in": "r²SCAN", "starting_structure": "a calculated one from the Materials Project", "slab": {"atoms": 60, "thickness_A": 17.2, "surface_cell": {"a": 5.75, "b": 8.13, "gamma": 90.0}}}, "values": {"surface_energy_J_per_m2": 0.97, "ionisation_energy_eV": 6.32, "electron_affinity_eV": 2.89, "ionisation_energy_hse06_eV": 7.09, "electron_affinity_hse06_eV": 2.58, "gap_at_face_eV": 2.95, "filled_surface_states_above_valence_top_eV": 0.48, "tensile_surface_stress_averaged_over_directions_N_per_m": 0.6, "outer_atoms_move_out_from_slab_middle_A": {"O": -0.1}}, "ground_state": {"method": "r²SCAN", "program": "dft", "energy_above_hull_meV_per_atom": 0, "magnetic_order": "none"}, "run_times": {"this_property": ["The learned potential PET-OMat, first guess at the structure, which DFT may not use (10 atoms): 10 s on 4 vCPUs (AMD EPYC).", "The learned potential PET-OMat, screening and relaxations of candidate slabs, 3 runs (at most 128 atoms): from 56 s (1 face) to 8.3 min (7 faces) on 16 vCPUs (AMD EPYC), summing to 11 min.", "r²SCAN relaxation in a fixed cell, 8 runs (cell with vacuum): from 11 s (30 atoms, 9 k-points, 5 steps) to 69 s (100 atoms, 6 k-points, 6 steps) on 16 vCPUs, summing to 4.0 min.", "r²SCAN single point, 11 runs: from 8 s (10 atoms, 96 k-points) to 48 s (50 atoms, 16 k-points, cell with vacuum) on 4 vCPUs (AMD EPYC), summing to 5.0 min.", "r²SCAN single point, 5 runs (cell with vacuum): from 16 s (60 atoms, 6 k-points) to 59 s (100 atoms, 12 k-points) on 16 vCPUs (AMD EPYC), summing to 2.3 min.", "r²SCAN single point with band energies, 4 runs (cell with vacuum): from 35 s (50 atoms, 16 k-points, bands at 17 k-points) to 2.0 min (100 atoms, 12 k-points, bands at 18 k-points) on 16 vCPUs (AMD EPYC), summing to 4.1 min.", "r²SCAN single point with band energies (10 atoms, 4×4×4 k-mesh, bands at 1 k-point): 5 s on 4 vCPUs (AMD EPYC).", "HSE06 single point with band energies (10 atoms, 4×4×4 k-mesh, bands at 1 k-point): 14 s on 16 vCPUs (AMD EPYC).", "HSE06 single point, 4 runs (cell with vacuum): from 1.9 min (30 atoms, 9 k-points) to 23 min (60 atoms, 6 k-points) on 16 vCPUs (AMD EPYC), summing to 35 min.", "Together these used 15 vCPU-hours.", "These runs were for 4 cuts of its faces together."]}}